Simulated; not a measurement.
{"formula": "Sc6Ru5Cu", "space_group": "Immm", "property": "optical response and colour of a metal", "method": {"name": "r²SCAN", "program": "dft", "known_error": "In our tests on 21 metals, its reflectance near 633 nm missed the measured one by 4 percentage points in the median, but by 19 to 28 in copper, TiN and AuAl₂, and in an earlier test by 38 in VN."}, "notes": ["The spectrum is that of independent particles, without local fields or spin–orbit coupling. The free electrons' damping isn't calculated, but taken as 0.1 eV. The transitions between bands are smeared by 0.1 eV, and their lifetimes, which would smooth peaks and dips, are left out.", "A reflectance is a flat surface's at normal incidence, and the colour is that of its mirror reflection in daylight. They and ε are means over polarisations. The film is free-standing and has that mean ε, and the sunlight is AM1.5G. The sphere is far smaller than the wavelength, and a value for a range is a mean over photon energy. The dip is the lowest clear local minimum from 390 to 750 nm, and its place is only rough.", "The lowest plasmon is taken as the first energy at which ε₁ rises through zero with an ε₂ under 2, or under 5 if that zero is sharp. The strongest peak of energy loss can lie far higher. Over 8 eV ε₁ often grazes zero, so the plasmon can be many eV wide, and another zero could have counted. Its energy hasn't been tested against measurement."], "structure": {"cell": {"a": 4.525, "b": 6.418, "c": 13.515}, "sites": [["Sc", "4g", 0, 0.242, 0], ["Sc", "8l", 0, 0.2544, 0.3305], ["Ru", "2b", 0, 0.5, 0.5], ["Ru", "4i", 0, 0, 0.1668], ["Ru", "4j", 0.5, 0, 0.3368], ["Cu", "2c", 0.5, 0.5, 0]], "relaxed_in": "r²SCAN", "starting_structure": "a calculated one from the Alexandria database"}, "values": {"unscreened_plasma_energy_of_free_electrons_eV": 5.36, "least_unscreened_plasma_energy_over_polarisations_eV": 5.29, "polarisation_of_plasmon_and_onset": "none, as they are those of the mean ε", "lowest_plasmon_eV": 11.58, "interband_onset_eV": null, "reflectance_percent": {"450 nm": 39, "550 nm": 44, "633 nm": 45, "650 nm": 46}, "permittivity_at_633_nm": {"ε1": 0.88, "ε2": 13}, "dip_in_reflectance": {"wavelength_nm": 450, "reflectance_percent": 39}, "interband_ε2": {"0.5 eV": 59, "0.75 eV": 30, "1 eV": 27, "1.25 eV": 19, "1.5 eV": 13, "2 eV": 13, "3 eV": 14, "5 eV": 12}, "colour_CIELAB": {"L*": 72, "a*": 1, "b*": 5, "C*": 5}, "sunlight_absorbed_by_an_opaque_piece_percent": 42, "daylight_through_a_10_nm_film_percent": 34, "width_of_hyperbolic_range_eV": 0.0, "absorption_of_a_small_sphere_in_water_um2_per_um3": {"400 to 700 nm": 16, "700 to 1350 nm": 7.2}, "mean_interband_ε2_from_800_to_2500_nm": 26}, "ground_state": {"method": "r²SCAN", "program": "dft", "energy_above_hull_meV_per_atom": 0, "magnetic_order": "none"}, "notes_on_the_results": {"notes": ["The free electrons' plasma energy is 5.36 eV (5.4 along a, 5.4 along b and 5.3 along c). The mean ε₁ first rises through zero at 1.89 eV, but with an ε₂ of 13 that is too damped to count as a plasmon. The lowest zero that is sharp, or has little loss, is the plasmon at 11.58 eV.", "Up to 8 eV, the mean ε₂ of the transitions between bands has a local peak of 20 at 4.0 eV. It is already over 1 at 0.3 eV, the lowest energy that is looked at, so no onset is given. A clear window, in which it stays under 1 just above the plasmon, is looked for only where the plasmon lies under 5 eV.", "At 633 nm, depending on the polarisation, it reflects 44% along a, 48% along b and 45% along c, a contrast of 4 points.", "The absorption of a small sphere of it in water has no strong, clear peak between 0.5 and 5 eV, but rises to 43 μm² per μm³ by 5 eV. The sphere's plasmon needs ε₁ near −3.5 and a small ε₂."]}, "run_times": {"this_property": ["r²SCAN single point with independent-particle optics (12 atoms, 320 k-points, 160-point k-mesh for the optics, 199 bands, k·p interpolation between the k-points): 2.8 min on 4 vCPUs (AMD EPYC)."]}}